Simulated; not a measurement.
{"formula": "BeGeN2", "space_group": "I-42d", "property": "phonon spectrum", "method": {"name": "harmonic phonons by finite displacements in r²SCAN", "program": "The DFT code for the forces and phonopy 4.13 for the interpolation, with our own scripts for the force constants and sums", "known_error": "In our tests of r²SCAN on insulators without moments, the highest optical frequency at Γ, without any longitudinal shift, was typically 1.3% from the measured one (91 crystals) and the entropy at 298 K 1.2% (62), with nine in ten within about 6 and 4%, but one soft polar mode was 30% too low."}, "notes": ["The force constants are from frozen waves at 10 distinct wavevectors, on a superlattice that is at least 11 Å across.", "The LO–TO splitting is from Born charges and ε∞ found by perturbation theory with r²SCAN.", "The optical frequencies at Γ are without the shift of the longitudinal modes.", "The sums over the modes are given whether or not the crystal survives to each temperature, and leave out anharmonicity and thermal expansion.", "An instability between the calculated wavevectors could be missed, as could a weak one to a uniform strain.", "The Debye temperature is that of a Debye spectrum with the same mean frequency, and can lie far from the usual one, which rests on the sound waves.", "The dispersion's lines are in the reciprocal axes of the conventional cell, and run from Γ up to the wave that doubles the primitive cell. A point with * is interpolated, which is least sure for the lowest branches, and can make a real mode imaginary. At ζ = 0 the longitudinal modes have their shift for that direction.", "Wavevectors q are in the reciprocal axes of the conventional cell.", "The remaining notes are on the crystal's structure and ground state.", "The gap in r²SCAN is typically 20 to 30% too narrow, by our tests."], "structure": {"cell": {"a": 4.177, "c": 8.429}, "sites": [["Be", "4a", 0, 0, 0], ["Ge", "4b", 0, 0, 0.5], ["N", "8d", 0.2321, 0.25, 0.125]], "relaxed_in": "r²SCAN", "starting_structure": "a calculated one from the Alexandria database"}, "values": {"has_imaginary_modes": false, "highest_frequency_cm-1": 924, "optical_frequencies_at_gamma_cm-1": [268, 268, 324, 398, 472, 472, 609, 609, 626, 626, 630, 666, 670, 687, 687, 692, 741, 741, 744, 772, 786], "highest_longitudinal_frequency_at_gamma_cm-1": 924, "frequencies_at_zone_boundary_cm-1": {"q = (1/2, 0, 1/2)": [165, 198, 230, 270, 280, 287, 432, 468, 471, 516, 605, 606, 630, 636, 640, 645, 693, 694, 698, 745, 775, 790, 813, 890], "q = (1/2, 1/2, 0)": [171, 171, 205, 205, 270, 270, 417, 417, 506, 506, 624, 624, 647, 647, 662, 662, 680, 680, 708, 708, 794, 794, 809, 809], "q = (0, 0, 1)": [181, 181, 225, 225, 265, 265, 430, 430, 468, 468, 624, 624, 633, 633, 664, 664, 718, 718, 735, 735, 738, 738, 880, 880]}, "dispersion_cm-1": {"(ζ, 0, 0)": {"ζ = 0": [0, 0, 0, 268, 268, 324, 398, 472, 491, 609, 609, 626, 626, 630, 666, 670, 687, 692, 716, 741, 744, 772, 786, 921], "ζ = 1/4*": [111, 119, 155, 260, 281, 307, 404, 472, 484, 583, 600, 617, 617, 644, 662, 666, 679, 680, 723, 743, 750, 784, 794, 910], "ζ = 1/2": [177, 191, 212, 252, 288, 312, 413, 466, 481, 535, 577, 616, 628, 640, 644, 652, 682, 684, 711, 743, 777, 777, 828, 889], "ζ = 3/4*": [180, 198, 210, 253, 265, 299, 423, 445, 480, 486, 596, 629, 630, 631, 661, 663, 685, 704, 705, 739, 760, 782, 862, 873], "ζ = 1": [181, 181, 225, 225, 265, 265, 430, 430, 468, 468, 624, 624, 633, 633, 664, 664, 718, 718, 735, 735, 738, 738, 880, 880]}, "(ζ, ζ, 0)": {"ζ = 0": [0, 0, 0, 268, 268, 324, 398, 472, 491, 609, 609, 626, 626, 630, 666, 670, 687, 692, 716, 741, 744, 772, 786, 921], "ζ = 1/8*": [62, 88, 126, 263, 275, 313, 401, 479, 479, 594, 601, 616, 627, 641, 663, 676, 681, 687, 711, 734, 759, 782, 786, 914], "ζ = 1/4": [117, 157, 210, 255, 271, 289, 401, 461, 486, 560, 597, 622, 635, 647, 656, 669, 678, 686, 706, 723, 775, 783, 793, 891], "ζ = 3/8*": [155, 178, 218, 237, 266, 268, 399, 457, 473, 534, 610, 626, 643, 654, 658, 663, 677, 684, 701, 716, 781, 787, 796, 853], "ζ = 1/2": [171, 171, 205, 205, 270, 270, 417, 417, 506, 506, 624, 624, 647, 647, 662, 662, 680, 680, 708, 708, 794, 794, 809, 809]}, "(0, 0, ζ)": {"ζ = 0": [0, 0, 0, 268, 268, 324, 419, 472, 472, 609, 609, 626, 626, 630, 670, 687, 687, 692, 729, 741, 741, 744, 786, 924], "ζ = 1/4*": [63, 63, 84, 263, 263, 320, 418, 466, 466, 610, 610, 612, 629, 629, 669, 689, 689, 690, 730, 740, 741, 741, 801, 921], "ζ = 1/2": [119, 119, 160, 251, 251, 309, 421, 451, 451, 570, 615, 615, 635, 635, 665, 681, 697, 697, 733, 738, 741, 741, 829, 913], "ζ = 3/4*": [162, 162, 223, 235, 235, 291, 434, 436, 436, 518, 620, 620, 635, 635, 663, 671, 710, 710, 736, 738, 738, 738, 857, 899], "ζ = 1": [181, 181, 225, 225, 265, 265, 430, 430, 468, 468, 624, 624, 633, 633, 664, 664, 718, 718, 735, 735, 738, 738, 880, 880]}}, "density_of_states": {"bin_width_cm-1": 50, "percent_of_modes": [0, 1, 2, 6, 6, 9, 2, 0, 6, 6, 3, 3, 16, 15, 9, 9, 4, 3, 1]}, "mean_frequency_cm-1": 545, "mean_frequency_by_element_cm-1": {"Be": 617, "Ge": 293, "N": 636}, "debye_temperature_of_the_mean_frequency_K": 1046, "widest_gap_cm-1": 74, "branch_groups": [{"branches": 6, "range_cm-1": [0, 324], "kinetic_energy_percent": {"Ge": 82, "N": 14}}, {"branches": 18, "range_cm-1": [398, 924], "kinetic_energy_percent": {"N": 62, "Be": 32}}], "zero_point_energy_meV_per_atom": 101.4, "vibrational_free_energy_meV_per_atom": {"50 K": 101, "100 K": 101, "200 K": 98, "298 K": 90, "600 K": 37, "1000 K": -84}, "vibrational_entropy_J_per_K_mol_atoms": {"50 K": 0.2, "100 K": 1.4, "200 K": 5.5, "298 K": 10.2, "600 K": 23.0, "1000 K": 34.5}, "isochoric_heat_capacity_J_per_K_mol_atoms": {"50 K": 0.7, "100 K": 3.2, "200 K": 9.3, "298 K": 14.5, "600 K": 21.3, "1000 K": 23.5}, "isochoric_specific_heat_at_298_K_J_per_g_K": 0.527, "mean_on_site_force_constant_N_per_m": {"Be": 212, "Ge": 486, "N": 356}, "rms_displacement_along_one_axis_at_298_K_Å": {"Be": 0.067, "Ge": 0.05, "N": 0.057}, "rms_displacement_along_one_axis_at_0_K_Å": {"Be": 0.057, "Ge": 0.032, "N": 0.047}, "rms_displacement_by_axis_at_298_K_Å": {"Be": {"c": 0.068, "perpendicular to c": 0.066}, "Ge": {"c": 0.049, "perpendicular to c": 0.05}, "N": {"c": 0.057, "perpendicular to c": 0.057}}}, "ground_state": {"method": "r²SCAN", "program": "dft", "energy_above_hull_meV_per_atom": 0, "magnetic_order": "none"}, "notes_on_the_results": {"notes": ["The zone's boundary is listed only where a wave doubles the cell. The softest mode there has 86% of its kinetic energy on Ge and 13% on N. Ge moves furthest."]}, "run_times": {"this_property": ["r²SCAN single point, 31 runs: from 7 s (8 atoms, 128 k-points) to 19 s (16 atoms, 64 k-points) on 4 vCPUs (AMD EPYC), summing to 6.9 min.", "r²SCAN single point, 38 runs (32 atoms, 32 k-points): 7 to 13 s each on 16 vCPUs (AMD EPYC), summing to 6.2 min.", "r²SCAN DFPT permittivity and Born charges with their ground state (8 atoms, 128 k-points, further k-points of its own for the field's response): 12 s on 4 vCPUs (AMD EPYC).", "phonopy, phonon spectrum and thermal properties from given force constants (8 atoms): 4 s on 4 vCPUs (AMD EPYC).", "phonopy, phonon density of states from given force constants (8 atoms): 3 s on 4 vCPUs (AMD EPYC).", "phonopy, phonon dispersion from given force constants (8 atoms): 2 s on 4 vCPUs (AMD EPYC).", "Together these used 2.1 vCPU-hours."]}}